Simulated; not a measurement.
{"material": "amorphous Y₀.₈Ta₀.₂O₁.₇ on 4H-SiC", "family": "amorphous insulators on GaN and silicon carbide", "design": {"channel": "4H-SiC", "host": "Y", "guest": "Ta", "share": 0.2, "nitrogen": 0}, "what": "one periodic stack of partly crystallised Y₀.₈Ta₀.₂O₁.₇ and 4H-SiC(0001), with two interfaces", "formula": "Ta7Y27C120H24O70Si120", "method": "Quenched from the melt with the learned potential PET-MAD, and partly relaxed in r²SCAN with the channel's inner planes held. The barriers use this stack's line-up, HSE06 edges for the channel, and dielectric-dependent PBE0 edges for the vibrating glass. The channel is two mirrored halves, whose backs are capped with hydrogen and face each other across a gap.", "check_against_measurements": {"summary": "Barriers for holes were compared with 18 photoemission values from three groups, mostly of simple oxides on GaN. A change of insulator within one group's values was 0.63 eV off, against 1.03 eV for predicting no change, but among the metal oxides alone it was hardly better than predicting no change. Barriers for electrons failed the same check (1.6 eV off, no better than no change), and oxynitrides, the interface's own dipole and the other properties are unchecked.", "properties": {"barrier for holes": {"bar": "missed, with an error in a change of 0.63 eV, where 0.5 was allowed and predicting no change gives 1.03", "least_change_taken_as_resolved": "0.65 eV"}}, "failed": {"barrier for electrons": "an error in a change of 1.63 eV, against a bar of 0.50 and 1.60 for predicting no change"}}, "known_limit": "Against 12 measured cases on GaN and SiC, ten of this method's conduction edges were within about 0.8 eV, as often high as low. MgO's was about 3 eV too low, and that of an oxide of Al and Ti 1.5 eV too high. So a change in the barrier for electrons between insulators was no better than predicting none.", "caveats": ["By our own rule, a cell is partly crystallised if its cations' strongest Bragg peak is over half a perfect crystal's. Glassy ones have 0.15 to 0.4 of it, and some lie between.", "The hybrid's gaps of these glasses can miss those of real films by about 2 eV either way. Silica's is 9.9 eV against a measured 8.9 (Afanas'ev and Stesmans, 2000), and MgO's barriers on GaN are 2.3 eV for holes and 0.1 for electrons, against a measured 1.2 and 2.8 (Supardan and colleagues, 2019)."], "quench_ps": 13.8, "partly_crystallised": true, "strongest_bragg_peak_of_the_cations": 0.582, "barriers_ev": {"electrons": 0.061, "holes": 2.64}, "r2scan_gap_at_one_k_point_ev": 2.342, "largest_force_left_ev_angstrom": 0.067, "structure_from_learned_potential": {"lattice_angstrom": [[9.228, 5.328, 0.0], [-9.228, 5.328, 0.0], [0.0, 0.0, 44.68]], "sites_fractional": [["Si", 0.9982, 0.4964, 0.6141], ["Si", 0.166, 0.831, 0.6136], ["Si", 0.002, 0.0006, 0.614], ["Si", 0.1736, 0.3377, 0.6143], ["Si", 0.3389, 0.6693, 0.6143], ["Si", 0.3342, 0.1644, 0.6147], ["Si", 0.503, 0.5015, 0.6147], ["Si", 0.6704, 0.8394, 0.6138], ["Si", 0.5011, 0.0004, 0.6111], ["Si", 0.6665, 0.328, 0.6144], ["Si", 0.8281, 0.6564, 0.6134], ["Si", 0.8412, 0.1697, 0.6127], ["C", 0.168, 0.6653, 0.6005], ["C", 0.3319, 0.9988, 0.5991], ["C", 0.1692, 0.1675, 0.6004], ["C", 0.3377, 0.5024, 0.5998], ["C", 0.5024, 0.834, 0.5989], ["C", 0.5006, 0.3324, 0.6007], ["C", 0.6675, 0.6685, 0.6002], ["C", 0.8375, 0.0014, 0.5992], ["C", 0.6709, 0.166, 0.5989], ["C", 0.8321, 0.4947, 0.599], ["C", 0.9978, 0.8299, 0.6006], ["C", 0.0062, 0.3354, 0.5993], ["Si", 0.1669, 0.6663, 0.5576], ["Si", 0.3326, 0.9999, 0.5569], ["Si", 0.1672, 0.167, 0.5575], ["Si", 0.334, 0.5004, 0.5574], ["Si", 0.5002, 0.833, 0.5568], ["Si", 0.4999, 0.3332, 0.5577], ["Si", 0.6665, 0.6669, 0.5575], ["Si", 0.834, 0.0001, 0.557], ["Si", 0.6678, 0.167, 0.5569], ["Si", 0.833, 0.4988, 0.5571], ["Si", 0.9993, 0.8326, 0.5575], ["Si", 0.0013, 0.3339, 0.5571], ["C", 0.1667, 0.5, 0.543], ["C", 0.3333, 0.8333, 0.543], ["C", 0.1667, 1.0, 0.543], ["C", 0.3333, 0.3333, 0.543], ["C", 0.5, 0.6667, 0.543], ["C", 0.5, 0.1667, 0.543], ["C", 0.6667, 0.5, 0.543], ["C", 0.8333, 0.8333, 0.543], ["C", 0.6667, 1.0, 0.543], ["C", 0.8333, 0.3333, 0.543], ["C", 0.0, 0.6667, 0.543], ["C", 0.0, 0.1667, 0.543], ["Si", 0.1667, 0.5, 0.5006], ["Si", 0.3333, 0.8333, 0.5006], ["Si", 0.1667, 1.0, 0.5006], ["Si", 0.3333, 0.3333, 0.5006], ["Si", 0.5, 0.6667, 0.5006], ["Si", 0.5, 0.1667, 0.5006], ["Si", 0.6667, 0.5, 0.5006], ["Si", 0.8333, 0.8333, 0.5006], ["Si", 0.6667, 1.0, 0.5006], ["Si", 0.8333, 0.3333, 0.5006], ["Si", 0.0, 0.6667, 0.5006], ["Si", 0.0, 0.1667, 0.5006], ["C", 0.1667, 0.6667, 0.4865], ["C", 0.3333, 0.0, 0.4865], ["C", 0.1667, 0.1667, 0.4865], ["C", 0.3333, 0.5, 0.4865], ["C", 0.5, 0.8333, 0.4865], ["C", 0.5, 0.3333, 0.4865], ["C", 0.6667, 0.6667, 0.4865], ["C", 0.8333, 0.0, 0.4865], ["C", 0.6667, 0.1667, 0.4865], ["C", 0.8333, 0.5, 0.4865], ["C", 0.0, 0.8333, 0.4865], ["C", 0.0, 0.3333, 0.4865], ["Si", 0.1667, 0.6667, 0.4443], ["Si", 0.3333, 0.0, 0.4443], ["Si", 0.1667, 0.1667, 0.4443], ["Si", 0.3333, 0.5, 0.4443], ["Si", 0.5, 0.8333, 0.4443], ["Si", 0.5, 0.3333, 0.4443], ["Si", 0.6667, 0.6667, 0.4443], ["Si", 0.8333, 0.0, 0.4443], ["Si", 0.6667, 0.1667, 0.4443], ["Si", 0.8333, 0.5, 0.4443], ["Si", 0.0, 0.8333, 0.4443], ["Si", 0.0, 0.3333, 0.4443], ["C", 1.0, 0.5, 0.4303], ["C", 0.1667, 0.8333, 0.4303], ["C", 0.0, 0.0, 0.4303], ["C", 0.1667, 0.3333, 0.4303], ["C", 0.3333, 0.6667, 0.4303], ["C", 0.3333, 0.1667, 0.4303], ["C", 0.5, 0.5, 0.4303], ["C", 0.6667, 0.8333, 0.4303], ["C", 0.5, 1.0, 0.4303], ["C", 0.6667, 0.3333, 0.4303], ["C", 0.8333, 0.6667, 0.4303], ["C", 0.8333, 0.1667, 0.4303], ["Si", 1.0, 0.5, 0.3879], ["Si", 0.1667, 0.8333, 0.3879], ["Si", 0.0, 0.0, 0.3879], ["Si", 0.1667, 0.3333, 0.3879], ["Si", 0.3333, 0.6667, 0.3879], ["Si", 0.3333, 0.1667, 0.3879], ["Si", 0.5, 0.5, 0.3879], ["Si", 0.6667, 0.8333, 0.3879], ["Si", 0.5, 1.0, 0.3879], ["Si", 0.6667, 0.3333, 0.3879], ["Si", 0.8333, 0.6667, 0.3879], ["Si", 0.8333, 0.1667, 0.3879], ["C", 0.1667, 0.6667, 0.3738], ["C", 0.3333, 0.0, 0.3738], ["C", 0.1667, 0.1667, 0.3738], ["C", 0.3333, 0.5, 0.3738], ["C", 0.5, 0.8333, 0.3738], ["C", 0.5, 0.3333, 0.3738], ["C", 0.6667, 0.6667, 0.3738], ["C", 0.8333, 0.0, 0.3738], ["C", 0.6667, 0.1667, 0.3738], ["C", 0.8333, 0.5, 0.3738], ["C", 0.0, 0.8333, 0.3738], ["C", 0.0, 0.3333, 0.3738], ["H", 0.1667, 0.6667, 0.3499], ["H", 0.3333, 0.0, 0.3499], ["H", 0.1667, 0.1667, 0.3499], ["H", 0.3333, 0.5, 0.3499], ["H", 0.5, 0.8333, 0.3499], ["H", 0.5, 0.3333, 0.3499], ["H", 0.6667, 0.6667, 0.3499], ["H", 0.8333, 0.0, 0.3499], ["H", 0.6667, 0.1667, 0.3499], ["H", 0.8333, 0.5, 0.3499], ["H", 0.0, 0.8333, 0.3499], ["H", 0.0, 0.3333, 0.3499], ["Si", 0.0001, 0.5013, 0.9999], ["Si", 0.1662, 0.8374, 0.0008], ["Si", 0.0003, 0.0061, 0.9984], ["Si", 0.1659, 0.3378, 0.0002], ["Si", 0.3329, 0.6757, 0.998], ["Si", 0.3299, 0.1668, 0.001], ["Si", 0.494, 0.4963, 0.9995], ["Si", 0.6661, 0.8395, 0.0017], ["Si", 0.5018, 0.0051, 0.9997], ["Si", 0.6654, 0.3371, 0.9992], ["Si", 0.8296, 0.671, 0.9986], ["Si", 0.8315, 0.1667, 0.001], ["C", 0.1663, 0.6697, 0.0138], ["C", 0.3344, 0.0013, 0.0144], ["C", 0.1651, 0.1698, 0.0144], ["C", 0.3329, 0.5071, 0.0129], ["C", 0.4988, 0.8377, 0.0141], ["C", 0.4991, 0.3345, 0.0144], ["C", 0.6626, 0.6681, 0.0132], ["C", 0.8335, 0.0019, 0.0148], ["C", 0.6662, 0.1707, 0.0137], ["C", 0.8322, 0.5043, 0.0132], ["C", 0.998, 0.8366, 0.0127], ["C", 0.9973, 0.334, 0.0144], ["Si", 0.1669, 0.667, 0.0561], ["Si", 0.3338, 0.0001, 0.0565], ["Si", 0.1661, 0.167, 0.0562], ["Si", 0.3334, 0.5017, 0.0557], ["Si", 0.4993, 0.8338, 0.0564], ["Si", 0.5, 0.3337, 0.0563], ["Si", 0.666, 0.6666, 0.056], ["Si", 0.8339, 0.0005, 0.0566], ["Si", 0.6664, 0.1675, 0.0562], ["Si", 0.833, 0.5008, 0.0558], ["Si", 0.9995, 0.8339, 0.0557], ["Si", 0.9994, 0.3332, 0.0564], ["C", 0.1667, 0.5, 0.0703], ["C", 0.3333, 0.8333, 0.0703], ["C", 0.1667, 1.0, 0.0703], ["C", 0.3333, 0.3333, 0.0703], ["C", 0.5, 0.6667, 0.0703], ["C", 0.5, 0.1667, 0.0703], ["C", 0.6667, 0.5, 0.0703], ["C", 0.8333, 0.8333, 0.0703], ["C", 0.6667, 1.0, 0.0703], ["C", 0.8333, 0.3333, 0.0703], ["C", 0.0, 0.6667, 0.0703], ["C", 0.0, 0.1667, 0.0703], ["Si", 0.1667, 0.5, 0.1127], ["Si", 0.3333, 0.8333, 0.1127], ["Si", 0.1667, 1.0, 0.1127], ["Si", 0.3333, 0.3333, 0.1127], ["Si", 0.5, 0.6667, 0.1127], ["Si", 0.5, 0.1667, 0.1127], ["Si", 0.6667, 0.5, 0.1127], ["Si", 0.8333, 0.8333, 0.1127], ["Si", 0.6667, 1.0, 0.1127], ["Si", 0.8333, 0.3333, 0.1127], ["Si", 0.0, 0.6667, 0.1127], ["Si", 0.0, 0.1667, 0.1127], ["C", 0.1667, 0.6667, 0.1268], ["C", 0.3333, 0.0, 0.1268], ["C", 0.1667, 0.1667, 0.1268], ["C", 0.3333, 0.5, 0.1268], ["C", 0.5, 0.8333, 0.1268], ["C", 0.5, 0.3333, 0.1268], ["C", 0.6667, 0.6667, 0.1268], ["C", 0.8333, 0.0, 0.1268], ["C", 0.6667, 0.1667, 0.1268], ["C", 0.8333, 0.5, 0.1268], ["C", 0.0, 0.8333, 0.1268], ["C", 0.0, 0.3333, 0.1268], ["Si", 0.1667, 0.6667, 0.1691], ["Si", 0.3333, 0.0, 0.1691], ["Si", 0.1667, 0.1667, 0.1691], ["Si", 0.3333, 0.5, 0.1691], ["Si", 0.5, 0.8333, 0.1691], ["Si", 0.5, 0.3333, 0.1691], ["Si", 0.6667, 0.6667, 0.1691], ["Si", 0.8333, 0.0, 0.1691], ["Si", 0.6667, 0.1667, 0.1691], ["Si", 0.8333, 0.5, 0.1691], ["Si", 0.0, 0.8333, 0.1691], ["Si", 0.0, 0.3333, 0.1691], ["C", 1.0, 0.5, 0.183], ["C", 0.1667, 0.8333, 0.183], ["C", 0.0, 0.0, 0.183], ["C", 0.1667, 0.3333, 0.183], ["C", 0.3333, 0.6667, 0.183], ["C", 0.3333, 0.1667, 0.183], ["C", 0.5, 0.5, 0.183], ["C", 0.6667, 0.8333, 0.183], ["C", 0.5, 1.0, 0.183], ["C", 0.6667, 0.3333, 0.183], ["C", 0.8333, 0.6667, 0.183], ["C", 0.8333, 0.1667, 0.183], ["Si", 1.0, 0.5, 0.2254], ["Si", 0.1667, 0.8333, 0.2254], ["Si", 0.0, 0.0, 0.2254], ["Si", 0.1667, 0.3333, 0.2254], ["Si", 0.3333, 0.6667, 0.2254], ["Si", 0.3333, 0.1667, 0.2254], ["Si", 0.5, 0.5, 0.2254], ["Si", 0.6667, 0.8333, 0.2254], ["Si", 0.5, 1.0, 0.2254], ["Si", 0.6667, 0.3333, 0.2254], ["Si", 0.8333, 0.6667, 0.2254], ["Si", 0.8333, 0.1667, 0.2254], ["C", 0.1667, 0.6667, 0.2395], ["C", 0.3333, 0.0, 0.2395], ["C", 0.1667, 0.1667, 0.2395], ["C", 0.3333, 0.5, 0.2395], ["C", 0.5, 0.8333, 0.2395], ["C", 0.5, 0.3333, 0.2395], ["C", 0.6667, 0.6667, 0.2395], ["C", 0.8333, 0.0, 0.2395], ["C", 0.6667, 0.1667, 0.2395], ["C", 0.8333, 0.5, 0.2395], ["C", 0.0, 0.8333, 0.2395], ["C", 0.0, 0.3333, 0.2395], ["H", 0.1667, 0.6667, 0.2635], ["H", 0.3333, 0.0, 0.2635], ["H", 0.1667, 0.1667, 0.2635], ["H", 0.3333, 0.5, 0.2635], ["H", 0.5, 0.8333, 0.2635], ["H", 0.5, 0.3333, 0.2635], ["H", 0.6667, 0.6667, 0.2635], ["H", 0.8333, 0.0, 0.2635], ["H", 0.6667, 0.1667, 0.2635], ["H", 0.8333, 0.5, 0.2635], ["H", 0.0, 0.8333, 0.2635], ["H", 0.0, 0.3333, 0.2635], ["O", 0.6494, 0.5101, 0.9082], ["Y", 0.6643, 0.5861, 0.748], ["Y", 0.4679, 0.2772, 0.9319], ["O", 0.1613, 0.3447, 0.9644], ["Y", 0.1682, 0.5647, 0.6826], ["Ta", 0.4532, 0.0645, 0.875], ["O", 0.6629, 0.852, 0.9643], ["Ta", 0.2704, 0.4257, 0.886], ["O", 0.1797, 0.8458, 0.9638], ["O", 0.5067, 0.935, 0.7955], ["O", 0.3996, 0.1494, 0.8442], ["Y", 0.0251, 0.184, 0.6812], ["O", 0.1726, 0.7178, 0.9083], ["O", 0.1111, 0.8727, 0.828], ["O", 0.0527, 0.0276, 0.7753], ["O", 0.1854, 0.345, 0.6515], ["O", 0.601, 0.2353, 0.8951], ["O", 0.2756, 0.2881, 0.9099], ["O", 0.8855, 0.5108, 0.8877], ["O", 0.6633, 0.3133, 0.6506], ["Y", 0.8568, 0.2429, 0.7425], ["O", 0.4881, 0.4819, 0.9628], ["O", 0.858, 0.7041, 0.8533], ["Y", 0.3217, 0.9712, 0.8088], ["O", 0.5965, 0.7517, 0.7489], ["O", 0.037, 0.5415, 0.8286], ["O", 0.4974, 0.0045, 0.6475], ["O", 0.6961, 0.2136, 0.782], ["O", 0.8671, 0.7256, 0.7747], ["Ta", 0.6739, 0.9998, 0.9346], ["O", 0.8079, 0.0454, 0.775], ["O", 0.8378, 0.0592, 0.7112], ["Ta", 0.7084, 0.0553, 0.8088], ["O", 0.3292, 0.0231, 0.9097], ["O", 0.8133, 0.6695, 0.9615], ["O", 0.8148, 0.6309, 0.6499], ["O", 0.3476, 0.8667, 0.8556], ["O", 0.3564, 0.5122, 0.7043], ["Y", 0.6162, 0.6637, 0.9344], ["Y", 0.3399, 0.9756, 0.6795], ["Y", 0.0842, 0.7068, 0.8615], ["O", 0.1624, 0.8328, 0.6509], ["O", 0.689, 0.2207, 0.711], ["Y", 0.4374, 0.8216, 0.7493], ["O", 0.2424, 0.8968, 0.7613], ["O", 0.6983, 0.8661, 0.9078], ["O", 0.9955, 0.0177, 0.9623], ["O", 0.0184, 0.3999, 0.7731], ["O", 0.8184, 0.1457, 0.9641], ["O", 0.2285, 0.6439, 0.7376], ["Y", 0.0441, 0.6867, 0.7445], ["O", 0.713, 0.3833, 0.8407], ["O", 0.0039, 0.0027, 0.6512], ["Y", 0.0353, 0.1932, 0.9337], ["O", 0.0804, 0.3785, 0.8918], ["O", 0.2944, 0.4187, 0.7877], ["Y", 0.5567, 0.8262, 0.8679], ["O", 0.3681, 0.1214, 0.7171], ["Y", 0.8263, 0.4418, 0.7966], ["Y", 0.5477, 0.6907, 0.6831], ["O", 0.6717, 0.858, 0.6505], ["Ta", 0.2035, 0.0634, 0.7477], ["Y", 0.3857, 0.3309, 0.6856], ["Ta", 0.7123, 0.523, 0.8665], ["Y", 0.854, 0.5159, 0.9364], ["O", 0.5805, 0.4194, 0.7128], ["O", 0.0588, 0.909, 0.7219], ["Y", 0.673, 0.0564, 0.6787], ["O", 0.0318, 0.3627, 0.7088], ["O", 0.3276, 0.1573, 0.9654], ["Y", 0.7931, 0.449, 0.6861], ["O", 0.5539, 0.5243, 0.8492], ["O", 0.7273, 0.9028, 0.8293], ["O", 0.3382, 0.7108, 0.961], ["O", 0.0163, 0.6479, 0.6982], ["O", 0.8267, 0.4732, 0.7456], ["O", 0.5129, 0.004, 0.9619], ["O", 0.8784, 0.2228, 0.8279], ["Y", 0.4238, 0.3517, 0.8147], ["O", 0.4739, 0.8846, 0.703], ["Y", 0.9162, 0.8622, 0.8136], ["Y", 0.2146, 0.4298, 0.7439], ["O", 0.3323, 0.1551, 0.652], ["Y", 0.5613, 0.2549, 0.7467], ["Y", 0.8473, 0.9102, 0.7419], ["O", 0.4984, 0.9257, 0.9084], ["Y", 0.9599, 0.8069, 0.677], ["O", 0.6235, 0.0628, 0.8538], ["O", 0.3565, 0.164, 0.7786], ["O", 0.5057, 0.507, 0.6518], ["O", 0.8574, 0.1726, 0.6494], ["O", 0.1845, 0.2121, 0.7232], ["O", 0.6046, 0.4273, 0.7834], ["Ta", 0.3043, 0.8426, 0.9346], ["O", 0.6656, 0.3408, 0.962], ["O", 0.8147, 0.1449, 0.9097], ["O", 0.7652, 0.7335, 0.7064], ["O", 0.3501, 0.6748, 0.6511], ["Y", 0.105, 0.3893, 0.8153], ["O", 0.423, 0.6163, 0.8948], ["Y", 0.8228, 0.2845, 0.8721], ["O", 0.2561, 0.3631, 0.8469], ["O", 0.989, 0.4861, 0.6506], ["O", 0.0017, 0.5008, 0.9639]]}, "structure_after_r2scan": {"lattice_angstrom": [[9.228, 5.328, 0.0], [-9.228, 5.328, 0.0], [0.0, 0.0, 44.68]], "sites_fractional": [["Si", 0.9956, 0.4936, 0.6137], ["Si", 0.1633, 0.8279, 0.6132], ["Si", 0.9991, 0.9971, 0.6135], ["Si", 0.1706, 0.3345, 0.6139], ["Si", 0.3355, 0.6663, 0.6143], ["Si", 0.3314, 0.1614, 0.6142], ["Si", 0.5003, 0.4991, 0.6145], ["Si", 0.6674, 0.8351, 0.6137], ["Si", 0.4994, 0.9983, 0.6109], ["Si", 0.6638, 0.3267, 0.6139], ["Si", 0.8261, 0.6539, 0.6129], ["Si", 0.8383, 0.1667, 0.6125], ["C", 0.1655, 0.6627, 0.6003], ["C", 0.3302, 0.9963, 0.599], ["C", 0.1666, 0.1647, 0.6002], ["C", 0.3352, 0.4999, 0.5998], ["C", 0.5001, 0.8315, 0.599], ["C", 0.4979, 0.3304, 0.6004], ["C", 0.6654, 0.6657, 0.6], ["C", 0.8344, 0.9984, 0.5992], ["C", 0.6687, 0.1643, 0.5989], ["C", 0.8303, 0.4927, 0.5987], ["C", 0.9959, 0.8276, 0.6002], ["C", 0.0033, 0.3326, 0.5992], ["Si", 0.1665, 0.6657, 0.5575], ["Si", 0.3323, 0.9994, 0.5569], ["Si", 0.1667, 0.1666, 0.5574], ["Si", 0.3336, 0.5, 0.5574], ["Si", 0.4999, 0.8325, 0.5569], ["Si", 0.4994, 0.3329, 0.5576], ["Si", 0.6661, 0.6665, 0.5574], ["Si", 0.8334, 0.9995, 0.557], ["Si", 0.6676, 0.1667, 0.5569], ["Si", 0.8327, 0.4984, 0.5569], ["Si", 0.9989, 0.8321, 0.5573], ["Si", 0.0008, 0.3334, 0.5571], ["C", 0.1667, 0.5, 0.543], ["C", 0.3333, 0.8333, 0.543], ["C", 0.1667, 1.0, 0.543], ["C", 0.3333, 0.3333, 0.543], ["C", 0.5, 0.6667, 0.543], ["C", 0.5, 0.1667, 0.543], ["C", 0.6667, 0.5, 0.543], ["C", 0.8333, 0.8333, 0.543], ["C", 0.6667, 1.0, 0.543], ["C", 0.8333, 0.3333, 0.543], ["C", 0.0, 0.6667, 0.543], ["C", 0.0, 0.1667, 0.543], ["Si", 0.1667, 0.5, 0.5006], ["Si", 0.3333, 0.8333, 0.5006], ["Si", 0.1667, 1.0, 0.5006], ["Si", 0.3333, 0.3333, 0.5006], ["Si", 0.5, 0.6667, 0.5006], ["Si", 0.5, 0.1667, 0.5006], ["Si", 0.6667, 0.5, 0.5006], ["Si", 0.8333, 0.8333, 0.5006], ["Si", 0.6667, 1.0, 0.5006], ["Si", 0.8333, 0.3333, 0.5006], ["Si", 0.0, 0.6667, 0.5006], ["Si", 0.0, 0.1667, 0.5006], ["C", 0.1667, 0.6667, 0.4865], ["C", 0.3333, 0.0, 0.4865], ["C", 0.1667, 0.1667, 0.4865], ["C", 0.3333, 0.5, 0.4865], ["C", 0.5, 0.8333, 0.4865], ["C", 0.5, 0.3333, 0.4865], ["C", 0.6667, 0.6667, 0.4865], ["C", 0.8333, 0.0, 0.4865], ["C", 0.6667, 0.1667, 0.4865], ["C", 0.8333, 0.5, 0.4865], ["C", 0.0, 0.8333, 0.4865], ["C", 0.0, 0.3333, 0.4865], ["Si", 0.1667, 0.6667, 0.4443], ["Si", 0.3333, 0.0, 0.4443], ["Si", 0.1667, 0.1667, 0.4443], ["Si", 0.3333, 0.5, 0.4443], ["Si", 0.5, 0.8333, 0.4443], ["Si", 0.5, 0.3333, 0.4443], ["Si", 0.6667, 0.6667, 0.4443], ["Si", 0.8333, 0.0, 0.4443], ["Si", 0.6667, 0.1667, 0.4443], ["Si", 0.8333, 0.5, 0.4443], ["Si", 0.0, 0.8333, 0.4443], ["Si", 0.0, 0.3333, 0.4443], ["C", 1.0, 0.5, 0.4303], ["C", 0.1667, 0.8333, 0.4303], ["C", 0.0, 0.0, 0.4303], ["C", 0.1667, 0.3333, 0.4303], ["C", 0.3333, 0.6667, 0.4303], ["C", 0.3333, 0.1667, 0.4303], ["C", 0.5, 0.5, 0.4303], ["C", 0.6667, 0.8333, 0.4303], ["C", 0.5, 1.0, 0.4303], ["C", 0.6667, 0.3333, 0.4303], ["C", 0.8333, 0.6667, 0.4303], ["C", 0.8333, 0.1667, 0.4303], ["Si", 1.0, 0.5, 0.3879], ["Si", 0.1667, 0.8333, 0.3879], ["Si", 0.0, 0.0, 0.3879], ["Si", 0.1667, 0.3333, 0.3879], ["Si", 0.3333, 0.6667, 0.3879], ["Si", 0.3333, 0.1667, 0.3879], ["Si", 0.5, 0.5, 0.3879], ["Si", 0.6667, 0.8333, 0.3879], ["Si", 0.5, 1.0, 0.3879], ["Si", 0.6667, 0.3333, 0.3879], ["Si", 0.8333, 0.6667, 0.3879], ["Si", 0.8333, 0.1667, 0.3879], ["C", 0.1667, 0.6667, 0.3738], ["C", 0.3333, 0.0, 0.3738], ["C", 0.1667, 0.1667, 0.3738], ["C", 0.3333, 0.5, 0.3738], ["C", 0.5, 0.8333, 0.3738], ["C", 0.5, 0.3333, 0.3738], ["C", 0.6667, 0.6667, 0.3738], ["C", 0.8333, 0.0, 0.3738], ["C", 0.6667, 0.1667, 0.3738], ["C", 0.8333, 0.5, 0.3738], ["C", 0.0, 0.8333, 0.3738], ["C", 0.0, 0.3333, 0.3738], ["H", 0.1667, 0.6667, 0.3499], ["H", 0.3333, 0.0, 0.3499], ["H", 0.1667, 0.1667, 0.3499], ["H", 0.3333, 0.5, 0.3499], ["H", 0.5, 0.8333, 0.3499], ["H", 0.5, 0.3333, 0.3499], ["H", 0.6667, 0.6667, 0.3499], ["H", 0.8333, 0.0, 0.3499], ["H", 0.6667, 0.1667, 0.3499], ["H", 0.8333, 0.5, 0.3499], ["H", 0.0, 0.8333, 0.3499], ["H", 0.0, 0.3333, 0.3499], ["Si", 0.0019, 0.4994, 0.0003], ["Si", 0.1675, 0.8377, 0.0013], ["Si", 0.0007, 0.0051, 0.9982], ["Si", 0.166, 0.336, 0.9999], ["Si", 0.3327, 0.6745, 0.9981], ["Si", 0.3315, 0.1669, 0.0006], ["Si", 0.4956, 0.4969, 0.9992], ["Si", 0.6672, 0.8399, 0.0027], ["Si", 0.5021, 0.0042, 0.9999], ["Si", 0.6675, 0.3369, 0.9989], ["Si", 0.8376, 0.6697, 0.9999], ["Si", 0.8316, 0.1656, 0.0004], ["C", 0.1669, 0.6693, 0.0138], ["C", 0.3355, 0.0017, 0.0144], ["C", 0.1663, 0.1689, 0.0141], ["C", 0.3337, 0.506, 0.0125], ["C", 0.4989, 0.8365, 0.0142], ["C", 0.5004, 0.3348, 0.0139], ["C", 0.6665, 0.6683, 0.0125], ["C", 0.8348, 0.0022, 0.0148], ["C", 0.6669, 0.1701, 0.0134], ["C", 0.8343, 0.5021, 0.0137], ["C", 0.0007, 0.8377, 0.0133], ["C", 0.9981, 0.3322, 0.0143], ["Si", 0.167, 0.6669, 0.0562], ["Si", 0.3341, 0.0003, 0.0565], ["Si", 0.1661, 0.1667, 0.0561], ["Si", 0.3333, 0.5014, 0.0556], ["Si", 0.499, 0.8336, 0.0565], ["Si", 0.5001, 0.3336, 0.0561], ["Si", 0.6665, 0.6664, 0.056], ["Si", 0.8344, 0.0009, 0.0566], ["Si", 0.6665, 0.1674, 0.0561], ["Si", 0.8333, 0.5001, 0.0561], ["Si", 0.0001, 0.8343, 0.0561], ["Si", 0.9992, 0.3325, 0.0563], ["C", 0.1667, 0.5, 0.0703], ["C", 0.3333, 0.8333, 0.0703], ["C", 0.1667, 1.0, 0.0703], ["C", 0.3333, 0.3333, 0.0703], ["C", 0.5, 0.6667, 0.0703], ["C", 0.5, 0.1667, 0.0703], ["C", 0.6667, 0.5, 0.0703], ["C", 0.8333, 0.8333, 0.0703], ["C", 0.6667, 1.0, 0.0703], ["C", 0.8333, 0.3333, 0.0703], ["C", 0.0, 0.6667, 0.0703], ["C", 0.0, 0.1667, 0.0703], ["Si", 0.1667, 0.5, 0.1127], ["Si", 0.3333, 0.8333, 0.1127], ["Si", 0.1667, 1.0, 0.1127], ["Si", 0.3333, 0.3333, 0.1127], ["Si", 0.5, 0.6667, 0.1127], ["Si", 0.5, 0.1667, 0.1127], ["Si", 0.6667, 0.5, 0.1127], ["Si", 0.8333, 0.8333, 0.1127], ["Si", 0.6667, 1.0, 0.1127], ["Si", 0.8333, 0.3333, 0.1127], ["Si", 0.0, 0.6667, 0.1127], ["Si", 0.0, 0.1667, 0.1127], ["C", 0.1667, 0.6667, 0.1268], ["C", 0.3333, 0.0, 0.1268], ["C", 0.1667, 0.1667, 0.1268], ["C", 0.3333, 0.5, 0.1268], ["C", 0.5, 0.8333, 0.1268], ["C", 0.5, 0.3333, 0.1268], ["C", 0.6667, 0.6667, 0.1268], ["C", 0.8333, 0.0, 0.1268], ["C", 0.6667, 0.1667, 0.1268], ["C", 0.8333, 0.5, 0.1268], ["C", 0.0, 0.8333, 0.1268], ["C", 0.0, 0.3333, 0.1268], ["Si", 0.1667, 0.6667, 0.1691], ["Si", 0.3333, 0.0, 0.1691], ["Si", 0.1667, 0.1667, 0.1691], ["Si", 0.3333, 0.5, 0.1691], ["Si", 0.5, 0.8333, 0.1691], ["Si", 0.5, 0.3333, 0.1691], ["Si", 0.6667, 0.6667, 0.1691], ["Si", 0.8333, 0.0, 0.1691], ["Si", 0.6667, 0.1667, 0.1691], ["Si", 0.8333, 0.5, 0.1691], ["Si", 0.0, 0.8333, 0.1691], ["Si", 0.0, 0.3333, 0.1691], ["C", 1.0, 0.5, 0.183], ["C", 0.1667, 0.8333, 0.183], ["C", 0.0, 0.0, 0.183], ["C", 0.1667, 0.3333, 0.183], ["C", 0.3333, 0.6667, 0.183], ["C", 0.3333, 0.1667, 0.183], ["C", 0.5, 0.5, 0.183], ["C", 0.6667, 0.8333, 0.183], ["C", 0.5, 1.0, 0.183], ["C", 0.6667, 0.3333, 0.183], ["C", 0.8333, 0.6667, 0.183], ["C", 0.8333, 0.1667, 0.183], ["Si", 1.0, 0.5, 0.2254], ["Si", 0.1667, 0.8333, 0.2254], ["Si", 0.0, 0.0, 0.2254], ["Si", 0.1667, 0.3333, 0.2254], ["Si", 0.3333, 0.6667, 0.2254], ["Si", 0.3333, 0.1667, 0.2254], ["Si", 0.5, 0.5, 0.2254], ["Si", 0.6667, 0.8333, 0.2254], ["Si", 0.5, 1.0, 0.2254], ["Si", 0.6667, 0.3333, 0.2254], ["Si", 0.8333, 0.6667, 0.2254], ["Si", 0.8333, 0.1667, 0.2254], ["C", 0.1667, 0.6667, 0.2395], ["C", 0.3333, 0.0, 0.2395], ["C", 0.1667, 0.1667, 0.2395], ["C", 0.3333, 0.5, 0.2395], ["C", 0.5, 0.8333, 0.2395], ["C", 0.5, 0.3333, 0.2395], ["C", 0.6667, 0.6667, 0.2395], ["C", 0.8333, 0.0, 0.2395], ["C", 0.6667, 0.1667, 0.2395], ["C", 0.8333, 0.5, 0.2395], ["C", 0.0, 0.8333, 0.2395], ["C", 0.0, 0.3333, 0.2395], ["H", 0.1667, 0.6667, 0.2635], ["H", 0.3333, 0.0, 0.2635], ["H", 0.1667, 0.1667, 0.2635], ["H", 0.3333, 0.5, 0.2635], ["H", 0.5, 0.8333, 0.2635], ["H", 0.5, 0.3333, 0.2635], ["H", 0.6667, 0.6667, 0.2635], ["H", 0.8333, 0.0, 0.2635], ["H", 0.6667, 0.1667, 0.2635], ["H", 0.8333, 0.5, 0.2635], ["H", 0.0, 0.8333, 0.2635], ["H", 0.0, 0.3333, 0.2635], ["O", 0.6656, 0.5154, 0.9104], ["Y", 0.6484, 0.5702, 0.7484], ["Y", 0.4704, 0.2883, 0.9323], ["O", 0.1607, 0.3394, 0.964], ["Y", 0.162, 0.5532, 0.6824], ["Ta", 0.4419, 0.0547, 0.875], ["O", 0.6634, 0.8531, 0.9653], ["Ta", 0.2679, 0.3891, 0.8765], ["O", 0.1781, 0.8472, 0.9642], ["O", 0.4877, 0.9129, 0.796], ["O", 0.3813, 0.1243, 0.843], ["Y", 0.0219, 0.1755, 0.6803], ["O", 0.1519, 0.7049, 0.9105], ["O", 0.0841, 0.8338, 0.8292], ["O", 0.0465, 0.014, 0.7755], ["O", 0.1799, 0.3397, 0.6511], ["O", 0.5892, 0.2381, 0.8926], ["O", 0.2787, 0.2909, 0.9099], ["O", 0.8762, 0.4909, 0.8851], ["O", 0.6567, 0.3133, 0.6501], ["Y", 0.8484, 0.2222, 0.7413], ["O", 0.4971, 0.4901, 0.9622], ["O", 0.7927, 0.6597, 0.849], ["Y", 0.2994, 0.9447, 0.8093], ["O", 0.5805, 0.7341, 0.7451], ["O", 0.0294, 0.5225, 0.826], ["O", 0.4973, 0.0029, 0.6474], ["O", 0.6812, 0.1879, 0.7797], ["O", 0.8506, 0.7192, 0.7731], ["Ta", 0.6657, 0.9902, 0.9352], ["O", 0.7869, 0.0159, 0.7743], ["O", 0.8341, 0.0441, 0.7102], ["Ta", 0.6913, 0.0344, 0.8077], ["O", 0.3185, 0.0112, 0.9093], ["O", 0.8395, 0.6688, 0.9626], ["O", 0.8123, 0.6267, 0.6492], ["O", 0.3343, 0.8543, 0.8558], ["O", 0.3476, 0.4995, 0.7034], ["Y", 0.6635, 0.6765, 0.9396], ["Y", 0.3355, 0.9665, 0.6785], ["Y", 0.087, 0.6779, 0.8613], ["O", 0.1573, 0.8274, 0.6504], ["O", 0.6845, 0.2094, 0.7099], ["Y", 0.425, 0.8071, 0.7489], ["O", 0.2297, 0.8798, 0.7613], ["O", 0.674, 0.8421, 0.9087], ["O", 0.9934, 0.0133, 0.9619], ["O", 0.0119, 0.3641, 0.7722], ["O", 0.8165, 0.1428, 0.9634], ["O", 0.2164, 0.6283, 0.7374], ["Y", 0.0326, 0.6746, 0.744], ["O", 0.6992, 0.3573, 0.8393], ["O", 0.9991, 0.9957, 0.6507], ["Y", 0.0401, 0.1916, 0.9328], ["O", 0.073, 0.342, 0.8826], ["O", 0.3017, 0.4212, 0.7876], ["Y", 0.5385, 0.8136, 0.8674], ["O", 0.3607, 0.1051, 0.717], ["Y", 0.817, 0.412, 0.7967], ["Y", 0.5413, 0.6839, 0.6842], ["O", 0.6672, 0.8483, 0.6507], ["Ta", 0.1951, 0.0497, 0.7474], ["Y", 0.3848, 0.3248, 0.6843], ["Ta", 0.6873, 0.483, 0.8677], ["Y", 0.8658, 0.5092, 0.9351], ["O", 0.5745, 0.4063, 0.713], ["O", 0.0511, 0.8975, 0.7216], ["Y", 0.6687, 0.0425, 0.6782], ["O", 0.024, 0.3496, 0.7081], ["O", 0.3315, 0.1593, 0.9649], ["Y", 0.7894, 0.4402, 0.6853], ["O", 0.49, 0.4319, 0.8598], ["O", 0.7107, 0.8854, 0.8292], ["O", 0.3351, 0.7092, 0.961], ["O", 0.0106, 0.6392, 0.6978], ["O", 0.8258, 0.4579, 0.7467], ["O", 0.5109, 0.0011, 0.9617], ["O", 0.8606, 0.2084, 0.8248], ["Y", 0.4108, 0.3227, 0.8131], ["O", 0.4666, 0.8723, 0.7025], ["Y", 0.8978, 0.8406, 0.8141], ["Y", 0.2092, 0.4168, 0.7437], ["O", 0.327, 0.1486, 0.6515], ["Y", 0.5543, 0.2397, 0.7459], ["Y", 0.8398, 0.8924, 0.7415], ["O", 0.4895, 0.9187, 0.9084], ["Y", 0.9543, 0.7991, 0.6765], ["O", 0.6104, 0.0501, 0.8535], ["O", 0.3487, 0.1459, 0.7784], ["O", 0.5017, 0.5034, 0.6516], ["O", 0.8521, 0.1674, 0.6494], ["O", 0.1813, 0.2011, 0.7233], ["O", 0.5987, 0.4093, 0.783], ["Ta", 0.2952, 0.8355, 0.9349], ["O", 0.6713, 0.3441, 0.9618], ["O", 0.8058, 0.1291, 0.9088], ["O", 0.7596, 0.7152, 0.7066], ["O", 0.3434, 0.6704, 0.6511], ["Y", 0.0987, 0.3678, 0.8146], ["O", 0.3583, 0.5917, 0.8724], ["Y", 0.8171, 0.2633, 0.8702], ["O", 0.2141, 0.2784, 0.8411], ["O", 0.985, 0.4814, 0.6502], ["O", 0.0052, 0.4952, 0.9643]]}, "definitions": "The barrier for holes is the channel's valence edge less the insulator's, and that for electrons is the insulator's conduction edge less the channel's. By our own rule, the glass's valence edge passes over one filled level for every 20 anions, which in oxides usually puts it 0.2 to 0.7 eV under the highest, and with nitrogen can put it further. Its conduction edge passes over up to as many empty levels that are spread over fewer than ten atoms.", "run_times": ["r²SCAN and HSE06 on the channel's crystal (8 atoms): 8 s on 16 vCPUs (Intel Xeon).", "melt, quench and vibrations of the glass with PET-MAD, 6 runs (97 atoms): 1,615 to 3,636 s each on 4 vCPUs (AMD EPYC).", "r²SCAN relaxation of the glass in the DFT code, 6 runs (97 atoms): 122 to 611 s each on 16 vCPUs (AMD EPYC, Intel Xeon).", "levels of the glass in the DFT code, once with HSE06 and twice with dielectric-dependent PBE0, 6 runs (97 atoms): 213 to 469 s each on 16 vCPUs (AMD EPYC, Intel Xeon).", "melt and quench of the insulator on the channel with PET-MAD, 10 runs (272 atoms): 866 to 3,555 s each on 16 vCPUs (AMD EPYC).", "r²SCAN relaxation of the stack in the DFT code, 10 runs (368 atoms): 270 to 540 s each on 16 vCPUs (Intel Xeon)."]}